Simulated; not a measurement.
{"formula": "C6H10CoO6", "space_group": "C2/c", "property": "effective masses", "method": {"name": "r²SCAN+U+rVV10 without spin–orbit coupling or phonons, as the bare bands' conductivity masses, averaged over each edge's carriers at 300 K", "program": "The DFT code and BoltzTraP2 26.3.1"}, "notes": ["A carrier's mass is the harmonic mean over directions.", "The distance to the next band is the least at one k-point, among the states within 0.1 eV of the edge.", "The moments are held in their order, which a real crystal may have lost at 300 K. Another order, even of nearly the same energy, can halve or double a heavy mass.", "These masses can depend strongly on the U, and with the same U two codes differed by a quarter in one of our tests. Real carriers in such a crystal may hop as small polarons, which are left out.", "Coordinates of k are in the reciprocal axes of the conventional cell.", "The remaining notes are on the crystal's structure and ground state.", "In our tests on oxides, the gap in r²SCAN with a U missed measured ones by 0.5 eV on average, and was about as often too wide as too narrow.", "r²SCAN+U+rVV10 can choose the wrong magnetic order, or give one to a crystal that really has none."], "caution": "Some of these results are doubtful; see the notes after them.", "structure": {"cell": {"a": 15.441, "b": 7.02, "c": 8.114, "beta": 115.57}, "sites": [["Co", "4c", 0.25, 0.25, 0], ["H", "8f", 0.041, 0.163, 0.9281], ["H", "8f", 0.0653, 0.3194, 0.4102], ["H", "8f", 0.0872, 0.4657, 0.2531], ["H", "8f", 0.1751, 0.298, 0.388], ["H", "8f", 0.1992, 0.4863, 0.6424], ["C", "8f", 0.041, 0.0423, 0.0114], ["C", "8f", 0.1199, 0.3968, 0.3861], ["C", "8f", 0.136, 0.0229, 0.651], ["O", "8f", 0.1394, 0.1582, 0.7551], ["O", "8f", 0.1602, 0.4571, 0.0201], ["O", "8f", 0.2106, 0.0642, 0.1604]], "relaxed_in": "r²SCAN+U+rVV10 (U = 2.3 eV on Co)", "starting_structure": "a measured one from the Crystallography Open Database"}, "values": {"electron_mass_mₑ": 14, "electron_masses_by_direction_mₑ": {"at 18° from the normal to the bc plane": 7.1, "at 18° from c": 28, "along b": 30}, "electron_density_of_states_mass_mₑ": 15, "effective_density_of_conduction_states_at_300_K_per_cm3": 1.4e+21, "conduction_bottom_at": "zone-boundary point k = (0.5, 0.5, 0)", "distance_to_the_next_conduction_band_of_its_spin_eV": 0.0, "hole_mass_mₑ": 20, "hole_masses_by_direction_mₑ": {"at 8° from the normal to the ab plane": 13, "along b": 23, "at 8° from a": 32}, "hole_density_of_states_mass_mₑ": 17, "effective_density_of_valence_states_at_300_K_per_cm3": 1.7e+21, "valence_top_at": "zone-boundary point k = (0.5, 0.5, −0.5)", "distance_to_the_next_valence_band_of_its_spin_eV": 0.03}, "ground_state": {"method": "r²SCAN+U+rVV10", "program": "dft", "energy_above_hull_meV_per_atom": 171, "magnetic_order": "antiferromagnetic"}, "notes_on_the_results": {"notes": ["The remaining notes are on the crystal's structure and ground state.", "The lowest calculated mixture of competing phases rests on the fitted energy of Co, with which that metal's compounds are usually off by 0.1 eV for each of its atoms, and seldom by over 0.3. Alloys and other metal-rich compounds of Co are left out in r²SCAN+U+rVV10, and one of them might lower the mixture."], "on_the_method": {"known_error": "We have no test on magnets or on bands as narrow as its electrons' and holes', whose masses depend strongly on the functional and the U, and whose real carriers often hop as small polarons."}}, "run_times": {"this_property": ["r²SCAN+U+rVV10 single point with band energies, 5 runs (46 atoms, 120 k-points, spin-polarised): from 48 s (bands at 68 k-points) to 1.7 min (bands at 320 k-points) on 16 vCPUs (AMD EPYC), summing to 6.0 min.", "BoltzTraP2, band interpolation and Boltzmann transport (46 atoms, 12 bands, 370 irreducible k-points): 8 s on 4 vCPUs (Intel Xeon).", "Together these used 97 vCPU-minutes."]}}